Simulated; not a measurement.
{"formula": "SrGa2O4", "space_group": "P2_1/c", "property": "Seebeck coefficient against doping and temperature", "of": {"carriers": "electrons"}, "method": {"name": "Boltzmann equation at a constant relaxation time, on HSE06's bands with spin–orbit coupling, as our own script fitted them to its levels and r²SCAN's", "program": "The DFT code and BoltzTraP2 26.3.1", "known_error": "In our only tests with gaps over 1 eV in r²SCAN, on three oxides and TiCoSb, whose gaps reach 2.2 eV, it fell short of all 14 measured coefficients, typically by a third. Our checks add no k-points between the lines that a note describes, so a value can occasionally be off by several times what they show, above all where many bands cross near an edge, as in a supercell."}, "notes": ["Each mass is that of one parabolic band with as many electrons and the same conductivity or Seebeck coefficient.", "The values without an axis are for grains of all orientations side by side. In so low a symmetry the axes are the conductivity's principal ones, which are found anew at each doping and temperature.", "While one sign of carrier conducts, the coefficient depends on how the relaxation time changes with energy, and not on its length. The second set of values has scattering in proportion to the density of states, which in doped crystals missed measurements by more, nearly always falling short, and sometimes had the wrong sign.", "The highest power factor is sought among the dopings of 10¹⁷ to 10²¹ per cm³ that give the coefficient the carriers' own sign, and leave the Fermi level within 0.5 eV of the gap.", "Doping only moves the Fermi level in the static crystal's bands, which is crude at 10²¹ per cm³. Phonon drag and polarons are left out, and whether the crystal can be so doped or so heated isn't calculated.", "The remaining notes are on the crystal's structure and ground state.", "The gap in r²SCAN is typically 20 to 30% too narrow, by our tests."], "structure": {"cell": {"a": 8.119, "b": 10.752, "c": 12.002, "beta": 131.05}, "sites": [["Sr", "4e", 0.2035, 0.1532, 0.1994], ["Sr", "4e", 0.2208, 0.6089, 0.2256], ["Ga", "4e", 0.1683, 0.1144, 0.905], ["Ga", "4e", 0.2585, 0.6142, 0.9296], ["Ga", "4e", 0.3486, 0.1371, 0.5677], ["Ga", "4e", 0.4025, 0.6348, 0.593], ["O", "4e", 0.0829, 0.5353, 0.7498], ["O", "4e", 0.1056, 0.2413, 0.4542], ["O", "4e", 0.1852, 0.7164, 0.4163], ["O", "4e", 0.2449, 0.5197, 0.0524], ["O", "4e", 0.3165, 0.0266, 0.0794], ["O", "4e", 0.3144, 0.1165, 0.8355], ["O", "4e", 0.4524, 0.135, 0.472], ["O", "4e", 0.4637, 0.7176, 0.7516]], "relaxed_in": "r²SCAN", "starting_structure": "a calculated one from the Materials Project"}, "values": {"net_doping_per_cm3": [1e+18, 1e+19, 1e+20, 1e+21], "seebeck_coefficient_microvolt_per_K": {"300 K": [-366, -179, -52, null], "600 K": [-456, -262, -99, null], "900 K": [-510, -314, -137, null]}, "seebeck_coefficient_with_scattering_by_density_of_states_microvolt_per_K": {"300 K": [-321, -140, -32, null], "600 K": [-409, -217, -65, null], "900 K": [-460, -266, -96, null]}, "seebeck_coefficient_by_axis_microvolt_per_K": {"best conducting": {"300 K": [null, null, -52, null], "600 K": [-456, -262, -99, null], "900 K": [-510, -314, -138, null]}, "second": {"300 K": [-366, -180, -52, null], "600 K": [-456, -262, -99, null], "900 K": [-510, -314, -137, null]}, "third": {"300 K": [null, -179, -52, null], "600 K": [-456, -262, -99, null], "900 K": [-510, -314, -137, null]}}, "conductivity_over_relaxation_time_1e18_per_ohm_m_s": {"300 K": [0.075, 0.74, 7.0, null], "600 K": [0.073, 0.72, 6.9, null], "900 K": [0.071, 0.7, 6.8, null]}, "conductivity_over_relaxation_time_by_axis_1e18_per_ohm_m_s": {"best conducting": {"300 K": [null, null, 7.2, null], "600 K": [0.075, 0.74, 7.1, null], "900 K": [0.073, 0.72, 7.0, null]}, "second": {"300 K": [0.077, 0.76, 7.2, null], "600 K": [0.074, 0.74, 7.1, null], "900 K": [0.072, 0.72, 6.9, null]}, "third": {"300 K": [null, 0.7, 6.6, null], "600 K": [0.069, 0.68, 6.5, null], "900 K": [0.067, 0.66, 6.4, null]}}, "fermi_level_above_the_conduction_band_bottom_eV": {"300 K": [-0.04, 0.03, 0.2, null], "600 K": [-0.14, -0.01, 0.19, null], "900 K": [-0.26, -0.08, 0.17, null]}, "conductivity_mass_in_electron_masses": {"300 K": [0.38, 0.38, 0.4, null], "600 K": [0.39, 0.39, 0.41, null], "900 K": [0.4, 0.4, 0.42, null]}, "seebeck_mass_in_electron_masses": {"300 K": [0.37, 0.37, 0.38, null], "600 K": [0.37, 0.38, 0.38, null], "900 K": [0.38, 0.38, 0.39, null]}, "highest_power_factor_over_relaxation_time_1e10_W_per_m_K2_s": {"300 K": null, "600 K": 7.0, "900 K": 13}, "doping_at_that_power_factor_per_cm3": {"300 K": null, "600 K": 5e+19, "900 K": 1e+20}, "seebeck_coefficient_at_that_power_factor_microvolt_per_K": {"300 K": null, "600 K": -136, "900 K": -132}, "gap_of_these_bands_eV": 4.53}, "ground_state": {"method": "r²SCAN", "program": "dft", "energy_above_hull_meV_per_atom": 0, "magnetic_order": "none"}, "notes_on_the_results": {"notes": ["The bands are r²SCAN's, corrected by a fit to HSE06's own levels at 34 k-points. Near the edges the fit misses a point that is left out of it by about 2 meV, on average.", "The bands have a gap of 4.53 eV, against a gap of 3.42 eV in r²SCAN with spin–orbit coupling.", "Within 0.3 eV of their bottom, the conduction bands have minima at Γ (one valley).", "The sums count the calculated bands' states within 1.2 eV of the band edges, with BoltzTraP2's limit on the Fermi function's argument (fd._FD_XMAX) set to 60. For the second set, our script finds the mean squared velocity at each energy in bins of 0.005 meV, on up to eight randomly shifted k-meshes.", "BoltzTraP2 interpolated the bands from 296 k-points that symmetry leaves distinct, and misses further points near the edges by about 1 meV. The crystal's lattice planes lie up to 10.8 Å apart, so each k-point near a band edge was put on a line of 12 across the zone, at right angles to those planes. As a check, the sums were repeated with lines of half as many, and with a Fourier series that is smoother from one line to the next, each time with other random shifts. That changes the given tables of Seebeck coefficients and conductivities by 5% or less, with a coefficient's size taken as at least 86 μV/K and at most 500. Any that it changes by over 5%, or doesn't give, is null, as is an axis's coefficient wherever its conductivity is. So is any mass or power factor that rests on one, or itself changes by over 10%, or whose best doping isn't settled.", "A Seebeck coefficient is also null where the Fermi level would lie over 0.5 eV beyond the gap, which wasn't calculated."]}, "run_times": {"this_property": ["r²SCAN+SOC single point with band energies, 7 runs (56 atoms, 16 k-points): from 60 s (bands at 4 k-points) to 2.7 min (bands at 23 k-points) on 16 vCPUs, summing to 12 min.", "Gaussian-process model of a hybrid's correction to the bands, 3 runs: 1 to 2 s each on 4 vCPUs (Intel Xeon), summing to 5 s.", "HSE06+SOC single point with band energies, 5 runs (56 atoms, 4 k-points, bands at 6 k-points, light settings): 4.0 to 8.3 min each on 32 vCPUs, summing to 29 min.", "r²SCAN+SOC single point with band energies, 6 runs (56 atoms, 16 k-points): from 2.5 min (bands at 34 k-points) to 9.7 min (bands at 33 k-points) on 16 vCPUs (Intel Xeon), summing to 29 min.", "BoltzTraP2, band interpolation and Boltzmann transport, 3 runs (56 atoms, 36 bands): from 19 s (227 irreducible k-points) to 25 s (296 irreducible k-points) on 4 vCPUs (AMD EPYC), summing to 63 s.", "BoltzTraP2, band interpolation and search for valleys (56 atoms, 36 bands, 100 irreducible k-points): 2 s on 4 vCPUs (AMD EPYC).", "Together these used 27 vCPU-hours."]}}